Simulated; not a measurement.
{"formula": "Cs2Ga2O(BO3)2", "space_group": "P2_1/c", "property": "relaxed structure and formation energy", "method": {"name": "r²SCAN", "program": "dft", "known_error": "On oxides and halides in our tests, it missed measured formation enthalpies by 0.07 eV per atom and volumes by 1% on average. Its competing phases and elements may have used any of our builds. Put on one zero, their energies agreed within 0.13 meV per atom in nine of ten, but about one magnetic run in fifty ended in another state."}, "notes": ["A learned potential took the relaxation's first steps, and DFT finished it. No distortion of lower symmetry was looked for, except any that an order of spins or orbitals brings, so the crystal may be unstable against one.", "The hull is built from a list of measured and predicted phases of these elements, in the same method. Most of those were relaxed by a learned potential and then loosely by DFT, which in a few left the potential's cell as it was.", "A label such as Cs1 counts that element's sites, in the structure's order.", "The formation energy is relative to bcc Cs, α-Ga, α-rhombohedral B and O₂ molecules.", "Our list of phases has no other structure of this formula, so none was compared.", "The gap in r²SCAN is typically 20 to 30% too narrow, by our tests."], "values": {"formation_energy_eV_per_atom": -2.331, "energy_above_hull_meV_per_atom": 0, "cohesive_energy_eV_per_atom": 5.35, "band_gap_eV": 4.61, "gap_is_direct": true, "least_direct_gap_eV": 4.61, "density_g_per_cm3": 4.22, "volume_Å3_per_atom": 16.3, "magnetic_order": "none", "dimensions_of_bonding": 3, "is_polar": false, "nearest_neighbours_Å": {"B–O": 1.37, "Ga–O": 1.81, "Cs–O": 2.91}, "neighbours": {"Cs1": "10 O at 2.91 to 3.69 Å and 1 Cs at 3.69 Å [1 more O at 4.05 Å]", "Cs2": "13 O at 2.99 to 4.04 Å [1 more O at 4.13 Å]", "Ga1 and Ga2": "4 O at 1.81 to 1.86 Å [GaO₄ tetrahedron, angles 104 to 114°]", "B1 and B2": "3 O at 1.37 to 1.38 Å", "O1": "1 B at 1.38 Å, 1 Ga at 1.84 Å (B–O–Ga 127°) and 3 Cs (1 at 3.18, 1 at 3.20 and 1 at 3.85 Å)", "O2 and O4": "1 B at 1.37 to 1.38 Å, 1 Ga at 1.83 to 1.86 Å (B–O–Ga 123 to 130°) and 3 Cs (1 at 2.91 to 2.99 and 2 at 3.41 to 3.69 Å)", "O3 and O7": "1 B at 1.38 Å, 1 Ga at 1.85 Å (B–O–Ga 123 to 127°) and 3 Cs at 3.10 to 3.41 Å", "O5": "1 B at 1.37 Å, 1 Ga at 1.84 Å (B–O–Ga 138°) and 2 Cs at 3.22 and 3.33 Å", "O6": "2 Ga at 1.81 and 1.82 Å (140° apart) and 3 Cs (1 at 3.07, 1 at 3.22 and 1 at 3.61 Å)"}, "shortest_distances_of_other_pairs_Å": {"Cs–B": 3.36, "Ga–Ga": 3.41, "Cs–Ga": 3.66}, "lowest_mixture_of_other_formulas": [{"formula": "CsBO2", "space_group": "R-3c", "share_of_atoms": 0.615, "formation_energy_eV_per_atom": -2.429, "structure_is_from": "the Materials Project"}, {"formula": "Ga2O3", "space_group": "C2/m", "share_of_atoms": 0.385, "formation_energy_eV_per_atom": -2.087, "structure_is_from": "the Materials Project"}], "energy_above_that_mixture_meV_per_atom": -33}, "measured": ["Measured at 295 K: a = 8.889 Å, b = 7.998 Å, c = 12.237 Å and β = 103.82° (Smith, Acta Crystallographica C, 1995; COD 2003326). The relaxed volume is 0.4% larger. In the measured cell, the relaxed fractional coordinates put every atom within 0.10 Å of its measured place.", "Measured: volume 16.25 Å³/atom (295 K, diffraction)."], "structure": {"cell": {"a": 8.83, "b": 8.082, "c": 12.222, "beta": 103.58}, "sites": [["Cs", "4e", 0.0348, 0.1218, 0.1312], ["Cs", "4e", 0.4269, 0.6183, 0.846], ["Ga", "4e", 0.1864, 0.5605, 0.1308], ["Ga", "4e", 0.339, 0.1099, 0.8885], ["B", "4e", 0.1466, 0.1122, 0.4234], ["B", "4e", 0.332, 0.6475, 0.5641], ["O", "4e", 0.0204, 0.013, 0.3783], ["O", "4e", 0.1835, 0.2348, 0.3567], ["O", "4e", 0.203, 0.7223, 0.5876], ["O", "4e", 0.2412, 0.0833, 0.5283], ["O", "4e", 0.3112, 0.0068, 0.0164], ["O", "4e", 0.3114, 0.532, 0.2703], ["O", "4e", 0.4749, 0.7242, 0.5925]], "relaxed_in": "r²SCAN", "before_relaxation": {"source": "a measured one from the Crystallography Open Database", "space_group": "P2_1/c", "cell": {"a": 8.889, "b": 7.998, "c": 12.237, "beta": 103.82}, "sites": [["Cs", "4e", 0.0345, 0.1227, 0.1309], ["Cs", "4e", 0.4306, 0.62, 0.8475], ["Ga", "4e", 0.1862, 0.563, 0.1306], ["Ga", "4e", 0.3398, 0.1118, 0.8869], ["B", "4e", 0.149, 0.111, 0.422], ["B", "4e", 0.331, 0.643, 0.565], ["O", "4e", 0.017, 0.016, 0.377], ["O", "4e", 0.191, 0.227, 0.355], ["O", "4e", 0.204, 0.719, 0.589], ["O", "4e", 0.241, 0.078, 0.527], ["O", "4e", 0.309, 0.01, 0.014], ["O", "4e", 0.311, 0.531, 0.268], ["O", "4e", 0.473, 0.721, 0.594]]}}, "notes_on_the_results": {"notes": ["Through its 4 O, each Ga shares corners with 1 Ga (Ga–O–Ga 140°) and 3 B. Through its 3 O, each B shares corners with 3 Ga. That count leaves out Cs.", "The relaxed crystal is itself among the listed phases, one from the Materials Project, and the Materials Project or the COD lists a sample in its space group.", "No moments survive from a start with parallel spins.", "The band gap is direct, at Γ."]}, "run_times": {"relaxation_and_ground_state": ["The learned potential PET-MAD, first guess at the structure, which DFT may not use (52 atoms): 16 s on 4 vCPUs (AMD EPYC).", "r²SCAN single point, 2 runs (52 atoms): 17 s (12 k-points, spin-polarised) and 22 s (48 k-points) on 16 vCPUs (AMD EPYC).", "r²SCAN relaxation (52 atoms, 12 k-points, 5 steps): 20 s on 16 vCPUs (AMD EPYC).", "r²SCAN single point with band energies, 2 runs (52 atoms, 12 k-points): 14 s (bands at 5 k-points) and 44 s (bands at 59 k-points) on 16 vCPUs (AMD EPYC).", "Together these used 32 vCPU-minutes."]}}